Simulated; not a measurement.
{"formula": "Sr3Al3TaSi2O14", "space_group": "P321", "property": "surface energy and band edges", "of": {"face": "(1 1 -2 1)", "terminations": ["half a plane of O, with O at 0.27 Å beneath it as cut", "half a plane of O, with O at 0.36 Å beneath it as cut"]}, "method": {"name": "r²SCAN on a slab", "program": "dft"}, "notes": ["The cut leaves half of one plane on each side, and a face that ends in a whole plane can have very different values.", "The cut breaks 8.7 Sr–O (2.52 to 2.91 Å), 3.2 Al–O (1.76 to 1.78 Å), 1.1 Si–O (1.64 Å) and 1.1 Ta–O (1.98 Å) bonds per nm², for the two new faces together.", "The slab's two sides differ, so its energy and stress are their means, and any pair of numbers is in the order of the terminations.", "The slab is bare and stoichiometric. A learned potential (PET-OMat) chose its cut.", "The values leave out spin–orbit coupling.", "The remaining notes are on the crystal's structure and ground state.", "In a wide-gap oxide of Ti, V, Nb, Ta, Mo or W, the gap in r²SCAN is typically 0 to 15% below the measured edge of absorption, by our tests."], "caution": "Some of these results are doubtful; see the notes after them.", "values": {"mean_surface_energy_J_per_m2": null, "ionisation_energy_eV": null, "electron_affinity_eV": null}, "structure": {"cell": {"a": 8.234, "c": 5.006}, "sites": [["Sr", "3e", 0.4263, 0, 0], ["Al", "3f", 0.742, 0, 0.5], ["Ta", "1a", 0, 0, 0], ["Si", "2d", "1/3", "2/3", 0.4711], ["O", "2d", "1/3", "2/3", 0.79], ["O", "6g", 0.1032, 0.2231, 0.7638], ["O", "6g", 0.1651, 0.694, 0.3415]], "relaxed_in": "r²SCAN", "starting_structure": "a calculated one from the Materials Cloud three-dimensional crystals database, as copied in the data set Massive Atomic Diversity", "slab": {"atoms": 138, "thickness_A": 19.1, "surface_cell": {"a": 9.64, "b": 9.64, "gamma": 95.5}}}, "ground_state": {"method": "r²SCAN", "program": "dft", "energy_above_hull_meV_per_atom": 0, "magnetic_order": "none"}, "notes_on_the_results": {"notes": ["As cut, the slab has an electric field inside, from a polar cut or from charge that passes between its sides, and it wasn't relaxed. Another termination of this face needn't have one. Such a field tilts a slab's levels, and makes its energy depend on its thickness. So its figures are unreliable, and none is given as a value."], "on_the_method": {"known_error": "None applies, since it gives no value."}}, "run_times": {"this_property": ["The learned potential PET-OMat, first guess at the structure, which DFT may not use (23 atoms): 9 s on 4 vCPUs (AMD EPYC).", "The learned potential PET-OMat, screening and relaxations of candidate slabs, 4 runs (at most 128 atoms): from 86 s (1 face) to 8.6 min (13 faces) on 16 vCPUs, summing to 16 min.", "r²SCAN relaxation in a fixed cell, 4 runs (cell with vacuum): from 38 s (46 atoms, 8 k-points, 8 steps) to 6.3 min (115 atoms, 24 k-points, 8 steps) on 16 vCPUs (AMD EPYC), summing to 10 min.", "r²SCAN single point, 15 runs: from 29 s (46 atoms, 12 k-points, cell with vacuum) to 9.0 min (138 atoms, 36 k-points, cell with vacuum) on 16 vCPUs (AMD EPYC), summing to 47 min.", "r²SCAN single point, 4 runs (23 atoms): from 17 s to 37 s (both of those: 48 k-points) on 4 vCPUs, summing to 2.0 min.", "HSE06 single point with band energies (23 atoms, 36 k-points, bands at 5 k-points): 34 s on 16 vCPUs (AMD EPYC).", "r²SCAN single point with band energies (23 atoms, 36 k-points, bands at 1 k-point): 24 s on 4 vCPUs (Intel Xeon).", "HSE06 single point (69 atoms, 8 k-points, cell with vacuum): 60 min on 16 vCPUs (AMD EPYC).", "Together these used 36 vCPU-hours.", "These runs were for 5 cuts of its faces together."]}}